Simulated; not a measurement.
{"formula": "YPuS3", "space_group": "Pnma", "property": "effective masses", "method": {"name": "r²SCAN without spin–orbit coupling or phonons, as the bare bands' conductivity masses, averaged over each edge's carriers at 300 K", "program": "The DFT code and BoltzTraP2 26.3.1", "known_error": "We have no test on magnets or on f bands, whose masses depend strongly on the functional."}, "notes": ["A carrier's mass is the harmonic mean over directions.", "The distance to the next band is the least at one k-point, among the states within 0.1 eV of the edge.", "A density-of-states mass is that of one band with both spins which would hold as many carriers.", "The moments are held in their order, which a real crystal may have lost at 300 K. Another order, even of nearly the same energy, can halve or double a heavy mass.", "In reality an actinide's 5f bands are much changed by spin–orbit coupling and by correlation, which are left out, so the figures for any edge that is made of them are only a rough guide.", "Coordinates of k are in the reciprocal axes of the conventional cell.", "The remaining notes are on the crystal's structure and ground state.", "A partly filled 5f shell has several states in r²SCAN, and a calculation can end in one that is up to 0.1 eV per atom above the lowest, with another gap and another ranking of the magnetic orders.", "r²SCAN puts the filled 5f levels of plutonium too high and the empty ones too low, so the real gap may be much wider than r²SCAN's.", "The ground state's two gaps alone don't show whether spin–orbit coupling has inverted the bands.", "With spin–orbit coupling a gap in r²SCAN is usually too narrow, unless the bands are inverted, so it needn't be nearer the real one than the gap without.", "r²SCAN can choose the wrong magnetic order, or give one to a crystal that really has none."], "caution": "Some of these results are doubtful; see the notes after them.", "values": {"electron_mass_mₑ": 0.86, "electron_masses_by_direction_mₑ": {"along c": 0.67, "along b": 0.74, "along a": 1.6}, "electron_density_of_states_mass_mₑ": 0.45, "effective_density_of_conduction_states_at_300_K_per_cm3": 7.5e+18, "conduction_bottom_at": "Γ", "distance_to_the_next_conduction_band_of_its_spin_eV": 0.16, "distance_to_the_conduction_bottom_of_the_other_spin_eV": 0.26, "hole_mass_mₑ": 2.6, "hole_masses_by_direction_mₑ": {"along c": 1.4, "along b": 3.6, "along a": 6.6}, "hole_density_of_states_mass_mₑ": 2.3, "effective_density_of_valence_states_at_300_K_per_cm3": 8.9e+19, "valence_top_at": "Γ", "distance_to_the_next_valence_band_of_its_spin_eV": 0.0, "distance_to_the_valence_top_of_the_other_spin_eV": 0.83}, "structure": {"cell": {"a": 7.425, "b": 3.962, "c": 15.118}, "sites": [["Y", "4c", 0.2366, 0.25, 0.0407], ["Pu", "4c", 0.3669, 0.25, 0.7904], ["S", "4c", 0.1243, 0.25, 0.4331], ["S", "4c", 0.35, 0.25, 0.2185], ["S", "4c", 0.4862, 0.25, 0.6055]], "relaxed_in": "r²SCAN", "starting_structure": "a calculated one from the Alexandria database"}, "ground_state": {"method": "r²SCAN", "program": "dft", "energy_above_hull_meV_per_atom": 2, "magnetic_order": "ferromagnetic", "kind_of_order_is_decided_in_this_method": false}, "notes_on_the_results": {"notes": ["Spin–orbit coupling, which is left out, takes much of r²SCAN's gap, so the real masses may be far from these, and even several times lighter.", "HSE06 puts the valence top at zone-boundary point k = (0.5, 0, 0), so the holes' masses may differ from these.", "The gap of these bands, 0.29 eV, is well under HSE06's, 1.11, so their edges may be other states than the real ones, or have other shapes.", "The remaining notes are on the crystal's structure and ground state.", "The ground state's moments on plutonium are the spins alone, without the orbital moments that spin–orbit coupling brings. The real moments on plutonium, and their order, may be quite different, or they may vanish.", "The magnetic order is undecided, since the lowest states are too close to rank with confidence.", "The gap depends on the order: in r²SCAN and on the same k-points, another state, with opposed spins and no net moment, has a gap that is 0.13 eV wider."]}, "run_times": {"this_property": ["r²SCAN single point with band energies, 6 runs (20 atoms, 100 k-points, spin-polarised): from 82 s (bands at 54 k-points) to 3.0 min (bands at 320 k-points) on 16 vCPUs, summing to 11 min.", "BoltzTraP2, band interpolation and Boltzmann transport (20 atoms, 15 bands, 376 irreducible k-points): 10 s on 4 vCPUs (Intel Xeon).", "Together these used 2.9 vCPU-hours."]}}